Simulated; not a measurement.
{"formula": "KOH", "space_group": "P2_1/c", "property": "relaxed structure and ground state", "method": {"name": "PBE", "program": "dft", "in_general": "The crystal is relaxed with density functional theory in a plane-wave PAW code, using PBE, a GGA functional, with spin. DFT starts from a learned potential's guess (PET-MAD or PET-OMat) where that lies near the starting structure, and from the starting structure too where the guess goes far. A few collinear magnetic orders are tried wherever a moment survives, and the relaxation keeps the starting symmetry unless such an order lowers it. All this is at 0 K, for perfectly ordered crystals, without zero-point energy, spin–orbit coupling, a Hubbard U or long-range dispersion forces.", "caveats": ["When hot, KOH is cubic, with its OH ions oriented at random. This is an ordered monoclinic form."]}, "structure": {"cell": {"a": 5.881, "b": 4.001, "c": 8.063, "beta": 113.46}, "sites": [["K", "4e", 0.2161, 0.244, 0.4359], ["O", "4e", 0.2862, 0.7213, 0.2167], ["H", "4e", 0.425, 0.6282, 0.7329]], "relaxed_in": "PBE", "starting_structure": "a measured one, of the deuterated compound, from the Crystallography Open Database", "before_relaxation": {"space_group": "P2_1/c", "cell": {"a": 5.903, "b": 3.942, "c": 7.922, "beta": 113.95}, "sites": [["K", "4e", 0.205, 0.243, 0.441], ["O", "4e", 0.266, 0.736, 0.211], ["H", "4e", 0.431, 0.639, 0.737]]}}, "values": {"volume_Å3_per_atom": 14.5, "density_g_per_cm3": 2.14, "formation_energy_eV_per_atom": -1.324, "band_gap_eV": 3.7, "least_direct_gap_eV": 3.7, "magnetic_order": "none"}, "measured": ["Measured at an unlisted temperature: a = 5.903 Å, b = 3.942 Å, c = 7.922 Å and β = 113.95° (Mach et al., Zeitschrift für anorganische und allgemeine Chemie 553, 187, 1987; COD 1538672). That crystal had deuterium in place of hydrogen. The relaxed volume is 3.3% larger. In the measured cell, the relaxed fractional coordinates put every atom within 0.13 Å of its measured place."], "notes_on_the_results": {"notes": ["Relaxed KOH: space group P2_1/c, 12 atoms in the primitive cell, 14.50 Å³ per atom, 2.14 g/cm³", "Neighbours: K has 6 O at 2.71 to 3.15 Å [1 more O at 3.60 Å]. O has 1 H at 0.98 Å and 6 K at 2.71 to 3.15 Å. H has 1 O at 0.98 Å, and faces 1 O at 2.11 Å (O–H···O 175°). The shortest K–K distance is 3.64 Å.", "The strongest bonds, judged by their lengths, form a three-dimensional network, which would be layers without the K–O bonds of 3.15 Å or more.", "DFT ends in this structure both from the starting structure and from a learned potential's guess.", "Formation energy: −1.324 eV per atom, from bcc K (space group Im-3m), O₂ molecules and H₂ molecules.", "Magnetism: no moments survive from a start with parallel spins.", "Band gap (PBE): 3.70 eV, direct, at Γ."]}, "run_times": {"this_calculation": ["PBE single point, 3 runs (12 atoms): from 6 s (50 k-points, spin-polarised) to 10 s (60 k-points, spin-polarised) on 4 vCPUs, summing to 25 s.", "PBE relaxation, 2 runs (12 atoms): 12 s (36 k-points, 7 steps) and 30 s (60 k-points, 18 steps) on 4 vCPUs (AMD EPYC).", "PBE single point with band energies, 2 runs (12 atoms, 50 k-points): 3 s (bands at 11 k-points) and 11 s (bands at 129 k-points) on 4 vCPUs (Intel Xeon).", "Together these used 5.4 vCPU-minutes."]}}